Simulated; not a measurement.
{"formula": "TlS2O6F2", "space_group": "P-3", "property": "refractive index and optical absorption", "method": {"name": "r²SCAN+rVV10 by independent particles, moved to HSE06's gap, without excitons, local fields, phonons or spin–orbit coupling", "program": "dft", "known_error": "We have no test on magnets, and in our tests on 54 other crystals with direct gaps over 1.2 eV, it missed the refractive index measured below the gap by 3% on average."}, "notes": ["Spin–orbit coupling, which is left out, may change the gap and this spectrum.", "The onsets share the error of HSE06's gap. We have no test on such magnets, and in our tests on 44 magnetic insulators of 3d metals HSE06 missed the measured gap by 0.7 eV on average.", "The remaining notes are on the crystal's structure and ground state.", "r²SCAN+rVV10 can choose the wrong magnetic order, or give one to a crystal that really has none."], "caution": "The crystal's structure or ground state is in some doubt; see the notes after the results.", "structure": {"cell": {"a": 5.242, "c": 7.159}, "sites": [["Tl", "1a", 0, 0, 0], ["S", "2d", "1/3", "2/3", 0.2485], ["O", "6g", 0.0535, 0.4101, 0.1999], ["F", "2d", "1/3", "2/3", 0.4665]], "relaxed_in": "r²SCAN+rVV10", "starting_structure": "a calculated one from the Alexandria database"}, "values": {"refractive_index_at_long_wavelengths": 1.72, "electronic_permittivity": 2.98, "refractive_index_at_589_nm": 1.8, "refractive_index_at_589_nm_by_polarisation": {"across c": 1.86, "along c": 1.67}, "birefringence_at_long_wavelengths": 0.076, "birefringence_at_589_nm": 0.181, "abbe_number": null, "onset_of_direct_absorption_at_1_per_μm_eV": 1.39, "onset_above_band_gap_eV": 0.03, "onset_of_direct_absorption_at_10_per_μm_eV": 2.77, "direct_absorption_at_589_nm_per_μm": 0, "efficiency_of_an_ideal_solar_cell_0.5_μm_thick_by_direct_absorption_percent": 6.8}, "ground_state": {"method": "r²SCAN+rVV10", "program": "dft", "energy_above_hull_meV_per_atom": 52, "magnetic_order": "antiferromagnetic", "kind_of_order_is_decided_in_this_method": false}, "notes_on_the_results": {"notes": ["Every transition is moved up by 0.76 eV, which makes the least direct gap 1.39 eV, as in HSE06. The band gap in HSE06 is 1.36 eV, and without phonons nothing is absorbed between the two.", "The transition across r²SCAN+rVV10's least direct gap is weak: its Kane energy 2|p|²/m is 0.04 eV, as a mean over polarisations (0.00 across c and 0.11 along c). No transition at that point up to 3.0 eV higher has a mean Kane energy of 1 eV.", "The polarisations' onsets lie close together: their spread, from where one reaches 1 per μm to where all do, is 0.01 eV.", "Up to 8 eV, the mean ε₂, smoothed by 0.1 eV, has 5 peaks, of which the lowest in energy and the most prominent are 2.3 at 3.0 eV, 1.8 at 5.3 eV, 2.2 at 6.7 eV and 1.4 at 7.7 eV.", "The mean index rises by 0.1763 from 656 to 486 nm, for an Abbe number of 4.5, which doesn't count, since the crystal absorbs at or near those wavelengths.", "Sunlight (AM1.5G) offers 34.3 mA/cm² above the band gap of 1.36 eV, of which a film 500 nm thick on a mirror, with no reflection at its front, absorbs 7.3. With only the radiative loss of a perfect absorber with that gap, a film's efficiency would be 6.8%. That is as uncertain as the absorption near the edge.", "The shift exceeds the gap that it corrects, so the strength of the absorption near the edge is uncertain. Where that absorption is strong, the index is uncertain too, even at long wavelengths. In a magnet one shift for all transitions is crude, and those within an ion's own shell, which colour many such crystals, are missing. Local fields would lower the index and the absorption most for light polarised perpendicular to its layers. In our tests on four layered semiconductors, that index less the one within the layers was 0.2 to 0.6 too high, so a large birefringence may be half the real one, and a small one many times too small or of the wrong sign. With Tl, spin–orbit coupling could lower the edge by anything from almost nothing to about 1.2 eV, and no value from this spectrum is corrected for that. If p, d or f levels of Tl form a band edge, spin–orbit coupling mixes them, which can brighten a weak or forbidden transition, though not one that parity forbids.", "The remaining notes are on the crystal's structure and ground state.", "The crystal's relaxation moved far from the starting structure.", "The magnetic order is undecided, since the lowest states are too close to rank with confidence.", "The gap depends on the order: in r²SCAN+rVV10 and on the same k-points, another state, with a net moment of 1.0 μB per formula unit, has a gap that is 0.11 eV narrower.", "Where a spin is spread over several atoms, as here, the gap in r²SCAN+rVV10 was typically about half of HSE06's in our tests.", "By the formula's charges, its Tl has a partly filled s shell, so in the real crystal those ions may split into two valences, and have no moments. In our tests the lowest forms of BaBiO₃, SrBiO₃ and BiO₂ had two Bi sites and no moments."]}, "run_times": {"this_property": ["HSE06 single point with band energies (22 atoms, 32 k-points, bands at 3 k-points, spin-polarised): 68 s on 16 vCPUs (Intel Xeon).", "r²SCAN+rVV10 single point with independent-particle optics (22 atoms, 147 k-points, 146 bands, k·p interpolation between the k-points, spin-polarised): 2.5 min on 16 vCPUs (Intel Xeon).", "r²SCAN+rVV10 single point with independent-particle optics (22 atoms, 147 k-points, 1 k-point for the optics, 29 empty bands, spin-polarised): 31 s on 16 vCPUs (Intel Xeon).", "Together these used 67 vCPU-minutes."]}}